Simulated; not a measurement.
{"formula": "BaRhO2", "space_group": "Cmcm", "property": "Bader charges", "method": {"name": "r²SCAN, with Bader's analysis of the density", "program": "our DFT code", "known_error": "In our tests on over 100 crystals, our DFT code's and VASP's mean charges of an element differed by 0.01 e in the median, and by about 0.3 e at most, in perchlorates, where our DFT code's match a calculation with all the electrons."}, "notes": ["A Bader charge is not an oxidation state: in a salt it's usually smaller, and in an alloy it also counts how the atoms share the space.", "Our own script averages the atoms' charges, and gives any maximum of the density on a bond between two like atoms of a non-metal or metalloid to those atoms.", "Electrons between the atoms, as in an electride, count as an atom's unless the density has a maximum there.", "The remaining notes are on the crystal's structure and ground state.", "Without a U, r²SCAN can turn an insulating oxide or halide with moments into a metal.", "r²SCAN can give a metal moments that are too large, or that the real one lacks, and can choose the wrong order."], "caution": "The crystal's structure or ground state is in some doubt; see the notes after the results.", "values": {"mean_charges_e": {"Ba": 1.57, "Rh": 0.7, "O": -1.13}, "mean_basin_volumes_Å3": {"Ba": 24.0, "Rh": 17.3, "O": 13.2}}, "structure": {"cell": {"a": 5.765, "b": 9.348, "c": 5.019}, "sites": [["Ba", "4c", 0, 0.3472, 0.25], ["Rh", "4a", 0, 0, 0], ["O", "8g", 0.2304, 0.0921, 0.25]], "relaxed_in": "r²SCAN", "starting_structure": "a calculated one from the Alexandria database"}, "ground_state": {"method": "r²SCAN", "program": "our DFT code", "energy_above_hull_meV_per_atom": 7, "magnetic_order": "antiferromagnetic", "kind_of_order_is_decided_in_this_method": false}, "notes_on_the_results": {"notes": ["The remaining notes are on the crystal's structure and ground state.", "The magnetic order is undecided, since the lowest states are too close to rank with confidence."]}, "run_times": {"this_property": ["Our DFT code, r²SCAN single point with Bader charges (32 atoms, 288 k-points, spin-polarised): 3.3 min on 16 vCPUs (AMD EPYC)."]}}